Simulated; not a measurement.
{"formula": "Rb2Na3CuAs2", "space_group": "P6_3/mmc", "property": "electric field gradients and quadrupole couplings", "method": {"name": "r²SCAN+rVV10", "program": "dft", "known_error": "In our tests on 74 crystals, 83 quadrupole couplings of various elements lay typically 10% from the measured ones, and within 25% four times in five, though small ones can be far off."}, "notes": ["The gradients are for atoms at rest. Vzz is the tensor's principal value of largest size. A coupling is the size of eQVzz/h, for the isotope's tabulated quadrupole moment Q (Stone, IAEA, INDC(NDS)-0833, 2021). A site's number counts its element's sites in the structure's order."], "caution": "The crystal's structure or ground state is in some doubt; see the notes after the results.", "structure": {"cell": {"a": 5.208, "c": 19.663}, "sites": [["Rb", "4f", "1/3", "2/3", 0.0521], ["Na", "2c", "1/3", "2/3", 0.25], ["Na", "4e", 0, 0, 0.1609], ["Cu", "2d", "1/3", "2/3", 0.75], ["As", "4f", "1/3", "2/3", 0.6349]], "relaxed_in": "r²SCAN+rVV10", "starting_structure": "a calculated one, made by putting other elements into a structure from the Materials Project or the Crystallography Open Database and relaxing it with the learned potential PET-OMat"}, "values": {"sites": {"Rb": {"Vzz_1e21_V_per_m2": -0.76, "asymmetry": 0.0, "isotope": "87Rb", "quadrupole_coupling_size_MHz": 2.44, "highest_NQR_line_MHz": 1.22}, "Na1": {"Vzz_1e21_V_per_m2": 0.54, "asymmetry": 0.0, "isotope": "23Na", "quadrupole_coupling_size_MHz": 1.37, "highest_NQR_line_MHz": 0.684}, "Na2": {"Vzz_1e21_V_per_m2": 1.87, "asymmetry": 0.0, "isotope": "23Na", "quadrupole_coupling_size_MHz": 4.71, "highest_NQR_line_MHz": 2.35}, "Cu": {"Vzz_1e21_V_per_m2": -8.73, "asymmetry": 0.0, "Vzz_axis": "along c (towards a neighbouring As)", "isotope": "63Cu", "quadrupole_coupling_size_MHz": 46.4, "highest_NQR_line_MHz": 23.2}, "As": {"Vzz_1e21_V_per_m2": -1.51, "asymmetry": 0.0, "isotope": "75As", "quadrupole_coupling_size_MHz": 11.4, "highest_NQR_line_MHz": 5.68}}}, "ground_state": {"method": "r²SCAN+rVV10", "program": "dft", "energy_above_hull_meV_per_atom": 40, "magnetic_order": "none"}, "notes_on_the_results": {"notes": ["By Löwdin's projections, Cu's d orbitals hold 9.78 electrons, and dxy + dx²−y² − (dxz + dyz)/2 − dz² is +0.16, with z along the axis of Vzz. These counts move charge from anions to cations, so they compare only between sites with like neighbours, and to about 0.03 electron. A positive imbalance makes Vzz more positive, but uneven p orbitals, which aren't counted, often outweigh it.", "The remaining notes are on the crystal's structure and ground state.", "At its size, the gap in r²SCAN+rVV10 is typically 20 to 40% too narrow, by our tests, and can be under half the real one."]}, "run_times": {"this_property": ["r²SCAN+rVV10 single point with electric field gradients (16 atoms, 98 k-points): 75 s on 4 vCPUs (Intel Xeon).", "r²SCAN+rVV10 single point (16 atoms, 98 k-points): 37 s on 4 vCPUs (Intel Xeon).", "Together these used 7.5 vCPU-minutes."]}}